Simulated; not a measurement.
{"formula": "Ti0.75V0.25O2", "space_group": "Pbca", "property": "random alloy", "of": {"alloy": "Ti1-xVxO2", "x": 0.25}, "method": {"name": "r²SCAN on a special quasirandom cell of 48 atoms, at 0 K and without the entropy of mixing; the gap is HSE06's without spin–orbit coupling, from that cell's highest filled level to its lowest empty one", "program": "The DFT code, and icet 4.0 for the arrangement", "known_error": "In our tests on seven magnetic oxides of Ti or V, HSE06's gap was 0.9 to 2.2 eV wider than the measured one."}, "notes": ["The gap is that of one small arrangement, whose outermost levels may lie on a few atoms, so it can differ in a larger cell.", "Without a U, r²SCAN's gap in a compound with moments on an open d shell can be several times too narrow, or missing.", "HSE06 can hold up the moments of an open d shell, and open a false gap in a compound that is really a metal, or make a real gap far too wide.", "r²SCAN can choose the wrong magnetic order for an end member, or give one to a crystal that really has none.", "The cell holds only 4 V atoms, so it is a rough stand-in for a random alloy.", "The distances are means over each shared site's 6 nearest atoms.", "The formation energy is relative to ω-Ti (lower in r²SCAN than its usual form), bcc V and O₂ molecules.", "The TiO₂ on the hull lies 14 meV per atom below its usual form, which is in space group P4_2/mnm (COD 9001681)."], "values": {"band_gap_eV": 2.57, "mixing_energy_meV_per_atom": 9.7, "interaction_parameter_eV_per_shared_site": 0.156, "formation_energy_eV_per_atom": -3.137, "net_spin_moment_μB_per_atom": 0.08, "mean_sizes_of_spin_moments_in_atomic_spheres_μB": {"V": 0.74}, "density_g_per_cm3": 4.21, "volume_Å3_per_atom": 10.61, "volume_above_vegards_law_percent": 0.2, "mean_nearest_neighbour_distances_Å": {"Ti–O": 1.96, "V–O": 1.94}}, "structure": {"cell": {"a": 5.124, "b": 9.162, "c": 5.424}, "sites": [[{"Ti": 0.75, "V": 0.25}, "8c", 0.1426, 0.1289, 0.0923], ["O", "8c", 0.0344, 0.7297, 0.1128], ["O", "8c", 0.1857, 0.509, 0.3535]], "relaxed_in": "r²SCAN", "starting_structure": "one between the relaxed TiO2 and VO2, both begun in the structure of TiO2, which is a measured one from the Crystallography Open Database"}, "ground_state": {"method": "r²SCAN", "program": "dft", "energy_above_hull_meV_per_atom": 17}, "notes_on_the_results": {"notes": ["Among measured and predicted phases the hull is of TiO2 (I4_1/amd) and VO2 (C2/m), and lies 7 meV per atom below the end members in this structure, from which the mixing energy is taken.", "The cell's spins were started in the ferromagnetic order that was found for VO2. No other start was tried, so a lower state may exist, and a real alloy's spins may be disordered. The mixing energy is taken from each end member's own lowest state, which for TiO2 has no moments.", "The structure is the supercell's average, in TiO2's symmetry, and the atoms lie up to 0.07 Å from its sites. A learned potential took the relaxation's first steps, and DFT finished it.", "Another structure of this formula, one from the Materials Project in space group P6_3mc, lies 124 meV per atom above the crystal."]}, "run_times": {"this_property": ["r²SCAN single point, 2 runs (24 atoms): 13 s (150 k-points) and 14 s (36 k-points, spin-polarised) on 4 vCPUs (AMD EPYC).", "r²SCAN relaxation (24 atoms, 36 k-points, 6 steps): 9 s on 16 vCPUs (AMD EPYC).", "r²SCAN single point with band energies (24 atoms, 36 k-points, bands at 70 k-points): 9 s on 16 vCPUs (AMD EPYC).", "r²SCAN single point with band energies (24 atoms, 36 k-points, bands at 4 k-points): 7 s on 4 vCPUs (AMD EPYC).", "The learned potential PET-OMat, first guess at the structure, which DFT may not use (24 atoms): 10 s on 4 vCPUs (AMD EPYC).", "r²SCAN single point, 7 runs (24 atoms): from 14 s (72 k-points, light settings) to 37 s (72 k-points, spin-polarised, light settings) on 4 vCPUs (AMD EPYC), summing to 3.2 min.", "r²SCAN single point, 12 runs (spin-polarised): from 7 s (24 atoms, 96 k-points, light settings) to 4.7 min (48 atoms, 225 k-points) on 16 vCPUs (AMD EPYC), summing to 8.5 min.", "r²SCAN relaxation, 4 runs (spin-polarised): from 16 s (24 atoms, 72 k-points, 7 steps) to 5.0 min (48 atoms, 100 k-points, 8 steps) on 16 vCPUs (AMD EPYC), summing to 6.3 min.", "r²SCAN single point with band energies, 6 runs (spin-polarised): from 27 s (24 atoms, 400 k-points, bands at 4 k-points) to 7.0 min (48 atoms, 225 k-points, bands at 180 k-points) on 16 vCPUs (AMD EPYC), summing to 14 min.", "The learned potential PET-OMat, relaxations of the shaken end members, with the choice of their supercell (48 atoms): 34 s on 4 vCPUs (AMD EPYC).", "icet and the learned potential PET-OMat, search for a special quasirandom structure, and its relaxation to start DFT from (48 atoms): 40 s on 4 vCPUs (AMD EPYC).", "HSE06 single point with band energies (48 atoms, 18 k-points, bands at 1 k-point, spin-polarised): 2.2 min on 32 vCPUs (AMD EPYC).", "Together these used 9.4 vCPU-hours.", "Its runs, timed or not, include those on its pure end members."]}}